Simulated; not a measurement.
{"formula": "MgMoF6", "space_group": "C2/m", "property": "magnetic ground state among collinear orders", "method": {"name": "r²SCAN+U+rVV10 (U = 2.7 eV on Mo)", "program": "dft", "known_error": "On oxides and halides with a U in our tests, it told rightly whether a magnet has a net moment or is an antiferromagnet in 158 of 184, missed measured ordered moments by 0.3 μB on average, and gave an order to 10 of 11 that really have none. Its competing phases and elements may have used any of our builds. Put on one zero, their energies agreed within 0.13 meV per atom in nine of ten, but about one magnetic run in fifty ended in another state."}, "notes": ["The moments are spins alone, and a site's is that within a sphere whose radius is about 0.4 of its atom's shortest bond. That holds only a third to three quarters of a 4d or 5d ion's spin."], "caution": "Some of these results are doubtful; see the notes after them.", "structure": {"cell": {"a": 5.009, "b": 8.136, "c": 5.009, "beta": 102.42}, "sites": [["Mg", "2a", 0, 0, 0], ["Mo", "2d", 0, 0.5, 0.5], ["F", "4i", 0.2526, 0, 0.7493], ["F", "8j", 0.2489, 0.3492, 0.7474]], "relaxed_in": "r²SCAN+U+rVV10 (U = 2.7 eV on Mo)", "starting_structure": "a calculated one from the Alexandria database"}, "values": {"magnetic_order": "antiferromagnetic", "kind_of_order_is_decided_in_this_method": true, "net_moment_μB_per_formula_unit": 0.0, "site_moments_μB": {"Mo": [1.1, -1.1]}, "list_of_orders": [{"order": "the ground state's order (spins opposed in all of the Mo–Mo pairs at 4.78 Å and half at 5.01 Å)", "energy_meV_per_magnetic_atom": -1.0}, {"order": "spins opposed in all of the Mo–Mo pairs at 4.78 Å and none at 5.01 Å", "energy_meV_per_magnetic_atom": -0.7}, {"order": "spins opposed in half of the Mo–Mo pairs at 4.78 Å and all at 5.01 Å", "energy_meV_per_magnetic_atom": -0.6}, {"order": "spins opposed in half of the Mo–Mo pairs at 4.78 Å and half at 5.01 Å", "energy_meV_per_magnetic_atom": -0.6}, {"order": "parallel spins", "energy_meV_per_magnetic_atom": 0}]}, "ground_state": {"method": "r²SCAN+U+rVV10", "program": "dft", "energy_above_hull_meV_per_atom": 59}, "notes_on_the_results": {"notes": ["By their coarse meshes of k-points, the list's energies can be several meV off.", "The crystal lies 59 meV per atom above another structure of this formula, one from the Materials Project in space group R-3.", "Spins are opposed in all of the Mo–Mo pairs at 4.78 Å and in half at 5.01 Å.", "This is the lowest state found from 11 collinear starts. The list's distances and energies, per Mo, are from rougher runs with fewer k-points, on the structure relaxed from parallel spins. With the full k-points, and relaxed only where that promised a gain, this state lies 1.0 meV per Mo below parallel spins. Relaxing this order promised next to no gain, so its structure is the one to which the parallel start relaxed. The list leaves out further states, from −0.2 up.", "The electrons with a U may settle in several states, and this is the lowest that a search found in this cell.", "The gap in r²SCAN+U+rVV10 may be too narrow, but a U on Mo or W can also open a gap in a crystal that is really a metal."]}}